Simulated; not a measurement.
{"formula": "AmAtF", "space_group": "P4/nmm", "property": "magnetic ground state among collinear orders", "method": {"name": "r²SCAN+rVV10", "program": "dft", "known_error": "On compounds of Ce, Yb and the actinides in our tests, it told rightly whether a magnet has a net moment or is an antiferromagnet in 29 of 41, and gave moments to 30 of 43 that have no magnetic order."}, "notes": ["The moments are spins alone, and a site's is that within a sphere whose radius is about 0.4 of its atom's shortest bond.", "The values with spin–orbit coupling rest on a further run, with no atom moved and the spins started along c. All the others leave it out.", "Nearly all the compounds of Am and At from which the hull is built are copies of like elements' compounds, so a missing competing phase is likelier than usual.", "Spin–orbit coupling, left out unless a result names it, is strong in At. In our r²SCAN tests it raised four astatides' formation energies by 0.2 eV per At atom, lowered KAtF₄'s by as much, and narrowed the astatides' gaps by up to 0.9 eV.", "A partly filled 5f shell has several states in r²SCAN, and a calculation can end in one that is up to 0.1 eV per atom above the lowest, with another gap and another ranking of the magnetic orders. In our tests against measurement, r²SCAN bound trivalent americium too weakly, by about 0.8 eV for each Am atom, and tetravalent by 0.4. So it can make americium divalent where it really isn't.", "The moments on americium are the spins alone, without the orbital moment. In trivalent americium, the usual kind, the orbital moment cancels the spin, so americium may really have no moment.", "r²SCAN puts the filled 5f levels of americium too high and the empty ones too low, so the real gap may be much wider than r²SCAN's.", "The ground state's two gaps alone don't show whether spin–orbit coupling has inverted the bands.", "With spin–orbit coupling a gap in r²SCAN+rVV10 is usually too narrow, unless the bands are inverted, so it needn't be nearer the real one than the gap without."], "caution": "Some of these results are doubtful; see the notes after them.", "structure": {"origin_choice": 2, "cell": {"a": 4.239, "c": 9.155}, "sites": [["Am", "2c", 0.25, 0.25, 0.1511], ["At", "2c", 0.25, 0.25, 0.6676], ["F", "2a", 0.75, 0.25, 0]], "relaxed_in": "r²SCAN+rVV10", "starting_structure": "a guess, made by putting other elements into another crystal's structure, with its cell estimated from like compounds, by learned potentials and a fit to DFT's volumes"}, "values": {"magnetic_order": "antiferromagnetic", "kind_of_order_is_decided_in_this_method": true, "net_moment_μB_per_formula_unit": 0.0, "site_moments_μB": {"Am": [6.3, -6.3]}, "with_spin_orbit": {"sizes_of_spin_moments_μB": {"Am": 6.13}}, "without_it_on_the_same_k_points": {"sizes_of_spin_moments_μB": {"Am": 6.3}}, "list_of_orders": [{"order": "the ground state's order (spins opposed in half of the Am–Am pairs at 4.09 Å, all at 4.24 Å and half at 7.05 Å)", "energy_meV_per_magnetic_atom": -6.1}, {"order": "spins opposed in all of the Am–Am pairs at 4.09 Å, none at 4.24 Å and none at 7.05 Å", "energy_meV_per_magnetic_atom": -3.9}, {"order": "spins opposed in all of the Am–Am pairs at 4.09 Å, none at 4.24 Å and all at 7.05 Å", "energy_meV_per_magnetic_atom": -3.1}, {"order": "spins opposed in half of the Am–Am pairs at 4.09 Å, half at 4.24 Å and half at 7.05 Å", "energy_meV_per_magnetic_atom": -0.6}, {"order": "parallel spins", "energy_meV_per_magnetic_atom": 0}]}, "ground_state": {"method": "r²SCAN+rVV10", "program": "dft", "energy_above_hull_meV_per_atom": 0}, "notes_on_the_results": {"notes": ["By their coarse meshes of k-points, the list's energies can be several meV off.", "Spins are opposed in half of the Am–Am pairs at 4.08 Å and in all at 4.24 Å. The spins form alternating (110) layers, 3.0 Å apart.", "This is the lowest state found from six collinear starts. The list's distances and energies, per Am, are from rougher runs with fewer k-points, on the structure relaxed from parallel spins. With the two compared states relaxed and with the full k-points, this state lies 6.1 meV per Am below parallel spins. The list leaves out further states, from +1.2 up."]}}